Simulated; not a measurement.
{"material": "amorphous Si₈₀Ba₂₀ oxide", "family": "silicate glasses and oxynitrides", "design": {"base": "Si", "second": "Ba", "second_percent": 20, "third": null, "third_percent": 0, "fourth": null, "fourth_percent": 0, "nitrogen": 0}, "nominal_atomic_percent": {"Ba": 7.14, "O": 64.29, "Si": 28.57}, "method": "One cell of this glass, which learned potentials quenched from the melt and DFT then relaxed. One cell's values scatter about the glass's. Springs kept the hot anions from pairing. So fast a quench leaves more disorder than a real glass has, and the composition may really crystallise or unmix. VASP then calculated the cells in r²SCAN+rVV10 at one k-point, without spin. A cell counts as relaxed if no force is over 0.15 eV/Å. A learned potential proposes how the ions follow a strain or a field, and directions in which it slides are pinned. That can leave one cell's modulus a fifth too high. The moduli are Voigt's averages, an upper bound. Neighbours are counted within 1.32 times the cation's usual distance to its three nearest anions, and their means are over the cations. The mean bond length averages each kind of bond's median. The formation energy is from the elements' crystals and molecules, whose runs had their own cutoff and k-meshes, with no correction. The electrons' responses are plain r²SCAN's. The spectrum is of independent electrons on a finer mesh, with the empty bands raised by HSE06's shift. Tauc's line is fitted where α is 30,000 to 200,000 per cm, and no gap is given where it ends well below the cells' lowest transitions. The index is at 633 nm, from ε∞ in a finite field, with that spectrum's dispersion.", "check_against_measurements": {"summary": "Against measurements on dense films and bulk glasses of oxides and oxynitrides, this method's mean error, and its root-mean-square error in a change, were: density 1% low and 5% (45 cases); Young's modulus 18% low and 21% (29 cases); index 1% high and 3% (34 cases); dielectric constant κ 3% low and 37% (76 cases); Tauc gap 13% low and 23% (31 cases, and 1 with no value). Over amorphous materials of all sorts, they were 1% high and 2% for 50 bond lengths, and 1% high and 13% for 53 coordination numbers. No formation energy or thermal conductivity was compared.", "properties": {"density": {"bar": "met", "least_change_taken_as_resolved": "12%"}, "Young's modulus": {"bar": "missed, with an error in a change of 21% (23% among films), against a bar of 11% and 64% for predicting no change", "least_change_taken_as_resolved": "26%"}, "refractive index": {"bar": "missed, with an error in a change of 4.1% among films, against a bar of 3.5% and 19% for predicting no change", "least_change_taken_as_resolved": "7%"}, "dielectric constant κ": {"bar": "missed, with an error in a change of 37% (45% among films), against a bar of 15% and 90% for predicting no change", "least_change_taken_as_resolved": "57%"}, "Tauc gap": {"bar": "missed, with an error in a change of 23%, against a bar of 9% and 39% for predicting no change", "least_change_taken_as_resolved": "26%"}, "mean bond length": {"bar": "missed, with an error in a change of 2.7% among films, against a bar of 2% and 22% for predicting no change", "least_change_taken_as_resolved": "4%"}, "mean coordination number": {"bar": "missed, with an error in a change of 13% (15% among films), against a bar of 10% and 69% for predicting no change", "least_change_taken_as_resolved": "17%"}}}, "atoms_in_the_cell": {"Ba": 7, "O": 63, "Si": 28}, "density_g_per_cm3": 3.126, "youngs_modulus_gpa": 58.924, "mean_coordination": 4.571, "mean_bond_length_angstrom": 1.967, "formation_energy_ev_per_atom": -3.061, "bulk_modulus_gpa": 47.375, "shear_modulus_gpa": 22.791, "failures": [], "structure_from_the_learned_potential": {"cubic_cell_side_angstrom": 11.432, "positions_angstrom": {"Ba": [[2.205, 3.459, 6.418], [3.847, 7.746, 6.912], [7.204, 9.02, 3.857], [10.945, 8.763, 10.139], [7.666, 3.062, 8.26], [4.103, 11.31, 9.581], [8.527, 0.07, 10.823]], "O": [[5.963, 7.302, 5.616], [2.16, 7.035, 1.354], [7.418, 7.061, 7.918], [9.768, 7.545, 3.363], [2.508, 4.518, 9.033], [1.705, 3.012, 1.492], [10.826, 10.676, 0.425], [4.448, 4.444, 6.486], [8.516, 7.081, 5.554], [3.579, 1.437, 2.463], [2.178, 0.675, 6.695], [7.645, 0.578, 7.891], [1.024, 5.485, 3.237], [11.387, 4.315, 8.916], [6.276, 7.095, 11.285], [1.676, 11.07, 9.167], [11.075, 7.431, 5.792], [5.004, 3.827, 10.089], [11.186, 6.775, 8.438], [6.937, 2.162, 10.566], [10.816, 3.241, 3.322], [0.743, 1.969, 8.247], [6.725, 0.025, 5.413], [9.087, 10.742, 5.832], [3.723, 7.39, 10.563], [10.13, 5.353, 1.964], [7.005, 4.63, 0.217], [6.246, 2.645, 5.634], [5.68, 8.516, 9.123], [1.346, 6.429, 10.279], [7.341, 10.076, 1.281], [7.077, 4.982, 6.369], [5.717, 4.805, 4.148], [7.147, 9.51, 7.102], [1.542, 8.058, 3.797], [1.568, 5.947, 7.262], [0.297, 2.527, 10.829], [3.145, 4.967, 0.081], [2.607, 10.293, 4.773], [4.124, 10.358, 7.032], [8.342, 9.175, 9.462], [9.938, 7.654, 0.633], [2.934, 2.423, 10.652], [3.478, 6.401, 3.615], [11.255, 0.87, 2.444], [5.25, 5.756, 1.836], [5.133, 9.634, 2.684], [1.463, 8.598, 7.288], [6.031, 1.4, 3.308], [10.249, 5.29, 4.631], [5.013, 9.472, 11.409], [5.357, 2.878, 1.189], [7.797, 6.571, 1.937], [9.71, 2.221, 9.239], [11.216, 11.137, 7.22], [1.276, 10.174, 2.404], [4.244, 0.949, 5.257], [10.865, 1.194, 5.052], [5.327, 0.294, 0.918], [3.523, 3.935, 3.186], [1.621, 2.231, 3.984], [1.683, 0.543, 0.576], [11.413, 10.089, 4.709]], "Si": [[0.033, 1.832, 3.693], [1.623, 2.089, 0.154], [2.592, 6.477, 11.325], [7.181, 6.633, 6.36], [7.264, 8.603, 8.474], [5.204, 8.077, 10.631], [1.092, 0.385, 7.918], [6.117, 3.317, 11.243], [10.654, 11.124, 5.705], [5.114, 1.483, 1.973], [2.626, 2.681, 2.768], [5.756, 10.153, 1.332], [7.681, 11.001, 6.695], [0.484, 11.201, 1.417], [6.618, 5.999, 0.99], [5.777, 4.238, 5.669], [4.52, 5.228, 3.172], [9.445, 6.848, 1.852], [5.799, 1.246, 4.908], [10.945, 4.83, 3.235], [2.023, 6.764, 2.964], [3.328, 11.183, 5.946], [11.178, 2.744, 9.311], [0.998, 5.571, 8.865], [9.925, 6.859, 4.845], [1.363, 9.673, 3.935], [3.392, 3.961, 10.259], [0.561, 7.333, 7.12]]}}, "structure_relaxed_by_dft": {"cubic_cell_side_angstrom": 11.354, "positions_angstrom": {"Ba": [[2.046, 3.475, 6.323], [3.636, 7.806, 7.06], [6.894, 8.822, 3.863], [10.911, 8.766, 10.011], [7.916, 2.995, 8.08], [4.615, 0.091, 9.265], [8.384, 0.05, 10.924]], "O": [[5.733, 7.212, 5.793], [2.098, 7.018, 1.344], [7.409, 7.017, 7.95], [9.622, 7.525, 3.354], [2.35, 4.472, 8.961], [1.743, 2.998, 1.52], [10.679, 10.627, 0.422], [4.345, 4.186, 6.404], [8.272, 6.952, 5.461], [3.666, 1.399, 2.322], [2.342, 0.734, 6.612], [7.205, 0.568, 7.829], [1.049, 5.434, 3.256], [11.166, 4.159, 8.801], [6.123, 7.092, 11.177], [2.12, 10.975, 9.077], [10.796, 7.478, 5.831], [4.914, 3.896, 9.898], [10.883, 6.615, 8.424], [6.856, 2.203, 10.273], [10.816, 3.223, 3.396], [0.956, 1.914, 8.304], [6.803, 11.344, 5.232], [9.116, 10.812, 6.073], [3.582, 7.385, 10.419], [10.061, 5.332, 1.986], [6.985, 4.661, 0.042], [6.341, 2.602, 5.538], [5.593, 8.524, 9.025], [1.206, 6.356, 10.212], [7.215, 9.771, 1.34], [6.936, 4.915, 6.472], [5.732, 4.826, 4.175], [7.132, 9.403, 7.0], [1.51, 7.978, 3.844], [1.382, 5.905, 7.209], [0.313, 2.574, 10.816], [3.085, 4.964, 0.058], [2.593, 10.237, 4.714], [4.263, 10.295, 6.822], [8.227, 9.216, 9.429], [9.95, 7.635, 0.63], [2.944, 2.406, 10.593], [3.491, 6.358, 3.552], [11.107, 0.825, 2.508], [5.255, 5.658, 1.803], [4.912, 9.744, 2.661], [1.209, 8.527, 7.479], [6.143, 1.481, 3.161], [10.173, 5.285, 4.642], [4.887, 9.475, 11.297], [5.37, 2.91, 1.035], [7.743, 6.543, 1.844], [9.779, 1.849, 9.159], [0.018, 11.057, 7.285], [1.182, 10.044, 2.394], [4.328, 0.943, 5.034], [10.887, 1.233, 5.153], [5.531, 0.336, 0.802], [3.584, 3.848, 3.221], [1.7, 2.081, 3.944], [1.621, 0.534, 0.624], [11.34, 10.041, 4.767]], "Si": [[0.081, 1.79, 3.73], [1.643, 2.071, 0.184], [2.48, 6.453, 11.223], [7.022, 6.56, 6.429], [7.199, 8.572, 8.427], [5.061, 8.081, 10.521], [1.375, 0.361, 7.914], [6.069, 3.37, 10.984], [10.684, 11.085, 5.828], [5.2, 1.52, 1.839], [2.698, 2.599, 2.751], [5.653, 10.082, 1.309], [7.576, 10.935, 6.651], [0.417, 11.114, 1.436], [6.568, 5.976, 0.898], [5.726, 4.14, 5.657], [4.537, 5.171, 3.161], [9.384, 6.835, 1.824], [5.892, 1.242, 4.749], [10.885, 4.81, 3.252], [2.016, 6.725, 2.956], [3.423, 11.148, 5.787], [11.163, 2.584, 9.272], [0.825, 5.466, 8.816], [9.733, 6.832, 4.829], [1.324, 9.598, 3.934], [3.311, 3.953, 10.152], [0.347, 7.259, 7.151]]}}, "run_times": ["melt and quench on the learned potential PET-MAD-S 1.6 (with VASP's single points, to correct its pressure), 6 runs (98 to 101 atoms): 6,038 to 6,612 s each on 4 vCPUs (AMD EPYC).", "r²SCAN+rVV10 relaxation in VASP, 6 runs (98 to 101 atoms): 926 to 2,435 s each on 16 vCPUs (AMD EPYC).", "r²SCAN response to a field in VASP, 4 runs (98 to 101 atoms): 1,697 to 3,031 s each on 16 vCPUs (AMD EPYC).", "r²SCAN+rVV10 force constants in VASP, 4 runs (98 to 101 atoms): 625 to 968 s each on 16 vCPUs (AMD EPYC).", "r²SCAN+rVV10 elastic constants in VASP, 6 runs (98 to 101 atoms): 688 to 2,501 s each on 16 vCPUs (AMD EPYC).", "HSE06 levels in VASP, 4 runs (98 to 101 atoms): 200 to 231 s each on 16 vCPUs (AMD EPYC, Intel Xeon).", "r²SCAN optical spectrum in VASP, 4 runs (98 to 101 atoms): 671 to 1,043 s each on 16 vCPUs (AMD EPYC)."]}